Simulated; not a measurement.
{"formula": "In2Mo2O7(SeO3)2·H2O", "space_group": "C2/c", "property": "orbital make-up of the electronic states", "method": {"name": "r²SCAN, with Löwdin's projections of the states", "program": "our DFT code", "known_error": "In our tests on 61 crystals, our DFT code and VASP agreed within 0.05 eV on a centre and 1 point on a share nine times in ten, but another choice of orbitals often changes a share by 10 to 60% of itself, and typically moves a centre by 0.1 eV, or by 0.3 for an early metal's d and 0.7 for a metal's p."}, "notes": ["Our DFT code projects the states on free atoms' orbitals, made orthogonal by Löwdin's method, and our own script averages over energy, so counts and shares are approximate.", "A shell's centre is the mean energy of the middle 80% of its filled states, over all its element's atoms, and its marks are the means around their 10% and 90% points. Its count includes its share of the bonds, so a formally empty shell has one too.", "What a shell has below the lowest energy that is counted, as in the 2s bands of N, O and F, is left out, so its count can be short.", "Energies are from the valence-band top, and states are counted down to −12 eV, or −17 for In 5s. A shell may have gaps between its marks, so its centre is a mean and needn't be a level. Weight in a distant band can pull a mark far out, and the centre too.", "The shares of the highest filled and the lowest empty state are means over any states that are degenerate with them. Those within 0.3 eV can differ, since a flatter band nearby can outweigh that state.", "The rest of the states lies in shells that aren't named, such as most elements' outer s, or in no orbital, as between the atoms. Most metals' empty p shells aren't projected on, so their neighbours' counts and shares take in part of that weight.", "These states are calculated without spin–orbit coupling, which would split In 5p and Se 4p.", "The remaining notes are on the crystal's structure and ground state.", "In a wide-gap oxide of Ti, V, Nb, Ta, Mo or W, the gap in r²SCAN is typically 0 to 15% below the measured edge of absorption, by our tests."], "values": {"filled_shells": {"In 5s": {"electrons_per_atom": 0.5, "centre_eV": -5.27, "lower_mark_eV": -7.6, "upper_mark_eV": -2.2}, "In 5p": {"electrons_per_atom": 0.7, "centre_eV": -3.74, "lower_mark_eV": -6.3, "upper_mark_eV": -1.1}, "Mo 4d": {"electrons_per_atom": 3.4, "centre_eV": -3.93, "lower_mark_eV": -5.5, "upper_mark_eV": -2.6}, "H 1s": {"electrons_per_atom": 0.3, "centre_eV": -7.27, "lower_mark_eV": -7.8, "upper_mark_eV": -3.9}, "Se 4p": {"electrons_per_atom": 2.1, "centre_eV": -4.39, "lower_mark_eV": -6.1, "upper_mark_eV": -0.8}, "O 2p": {"electrons_per_atom": 4.8, "centre_eV": -2.43, "lower_mark_eV": -5.6, "upper_mark_eV": -0.6}}, "shares_within_0.3_eV_of_the_valence_band_top_percent": {"O 2p": 78, "Se 4p": 9, "In 5p": 1, "Mo 4d": 1, "the rest": 10}, "shares_within_0.3_eV_of_the_conduction_band_bottom_percent": {"Mo 4d": 58, "O 2p": 32, "In 5s": 3, "In 5p": 1, "Se 4p": 1, "the rest": 5}, "shares_of_the_highest_filled_state_percent": {"O 2p": 80, "Se 4p": 9, "In 5p": 1, "the rest": 10}, "shares_of_the_lowest_empty_state_percent": {"Mo 4d": 54, "O 2p": 27, "In 5s": 8, "Se 4p": 4, "the rest": 7}}, "structure": {"cell": {"a": 20.36, "b": 5.594, "c": 13.812, "beta": 132.23}, "sites": [["In", "8f", 0.2309, 0.1498, 0.0952], ["Mo", "8f", 0.1028, 0.1404, 0.2954], ["H", "8f", 0.0293, 0.2822, 0.8266], ["Se", "8f", 0.1189, 0.3507, 0.5672], ["O", "4e", 0, 0.2822, 0.25], ["O", "4e", 0, 0.8212, 0.25], ["O", "8f", 0.0661, 0.064, 0.1473], ["O", "8f", 0.1218, 0.3926, 0.0043], ["O", "8f", 0.1355, 0.1367, 0.4946], ["O", "8f", 0.1641, 0.3992, 0.3358], ["O", "8f", 0.1866, 0.099, 0.8996], ["O", "8f", 0.2228, 0.3375, 0.7161]], "relaxed_in": "r²SCAN", "starting_structure": "a measured one from the Crystallography Open Database"}, "ground_state": {"method": "r²SCAN", "program": "our DFT code", "energy_above_hull_meV_per_atom": 0, "magnetic_order": "none"}, "run_times": {"this_property": ["Our DFT code, r²SCAN single point with density of states (44 atoms, 5×5×5 k-mesh, 11×11×11 k-mesh for the density of states): 5.7 min on 16 vCPUs (AMD EPYC)."]}}